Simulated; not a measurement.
{"material": "amorphous SiO₂/largely crystalline HfO₂ with an oxide layer of 50% Ce and 50% Gd", "family": "dipole layers between amorphous silica and largely crystalline hafnia", "design": {"dopant": "Ce", "codopant": "Gd", "share": 50}, "added_cations_1e14_per_cm2": {"Ce": 3.63, "Gd": 3.63}, "method": "Learned potentials made this structure. NEP89 quenched the two films, and PET-MAD relaxed them, and then, with every mass set to 25 u, melted the middle of the stack at 5000 K, held it at 3200 K for 4.5 ps, cooled it to 1400 K in 9 ps and then to 100 K, and relaxed it. r²SCAN in VASP at 420 eV (PAW, Γ point, dipole correction) then relaxed it for up to 12 steps, towards 0.12 eV/Å. Atoms tagged 0 stayed where the potentials put them, and those tagged 2 moved as one body. A threshold shift is the vacuum step of a blank, which is the same stack with a layer of HfO₂, less this stack's. The learned potential is poor for open 4f shells, so it melted Y in place of Gd, and only the DFT relaxation tells the two apart. There Gd is trivalent, with its 4f electrons held in the core, so their levels are left out of the gap. Our DFT code has no PAW file of Eu, Gd or Yb with 4f in the core, so VASP calculated these cells. The undoped ones are our DFT code's.", "check_against_measurements": "This method missed its check: for six elements, differences between mean shifts were 0.32 V off, where 0.25 was allowed and predicting no change gives 0.44. That supports a large change's direction, and not its size. The other quantities are unchecked. No measured shift was compared for Ce. Measured with Gd alone, in other stacks: about −0.35 V from a cap of unknown dose, though +0.11 V without the gate's silicon overlayer (Caraveo-Frescas et al., Applied Physics Letters, 2012).", "limits": "There is no silicon channel, gate metal or fixed charge, and the layer was put at the interface by hand. The potentials have no explicit long-range electrostatics. PET-MAD's energies favour large dipoles more than r²SCAN's do, so it probably exaggerates differences between layers. The slab's free faces can set its gap. The melt's height is fixed by an assumed volume for each oxide, which the added thickness mostly repeats.", "note": "This is one small glass. Its step scatters from glass to glass by 0.6 to 1.2 V, depending on the layer, so only the mean of many is a prediction. A state's shares are of its weight inside VASP's PAW spheres, and another division would give other shares.", "zero_of_the_shifts": "The blank only adds HfO₂ to HfO₂, which should shift nothing, yet its vacuum step lies 0.26 ± 0.05 V from that of the stack with no layer, for an unknown cause. So the zero of these shifts is unsure by about that much, and those from the blank were mostly more negative than the measured ones.", "threshold_shift_of_all_cells_V": {"mean": -0.372, "standard_error": 0.061, "cells": 125, "mean_from_the_stack_with_no_layer": -0.116}, "r2SCAN": {"vacuum_step_hafnia_less_silica_eV": -1.469, "slab_gap_eV": 1.095, "highest_filled_state_shares": {"O": 0.91, "Si": 0.0, "Hf": 0.07, "Ce": 0.01, "Gd": 0.01}, "lowest_empty_state_shares": {"O": 0.02, "Si": 0.0, "Hf": 0.0, "Ce": 0.98, "Gd": 0.0}, "threshold_shift_V": -0.361, "largest_force_left_eV_per_angstrom": 0.156, "dopants": {"Ce": {"effective_coordination_number": 4.44, "oxygen_bond_angstrom": 2.198, "share_of_its_oxygens_on_Si": 0.5, "share_of_its_oxygens_on_Hf": 0.31}, "Gd": {"effective_coordination_number": 5.47, "oxygen_bond_angstrom": 2.312, "share_of_its_oxygens_on_Si": 0.6, "share_of_its_oxygens_on_Hf": 0.35}}, "Si_O_Si_bridges": 41, "oxygens_on_one_Si": 14, "O_O_bonds": 0}, "structure_from_the_learned_potentials": {"cell_angstrom": [10.5, 10.5, 29.0], "elements": "O O Si O O Si O O O O Si Si O Si O O Si Si Si O Si O O O Si Si O O O O Si Si O O O O Si O O O O O Si O Si Si O Si O O O O Si O O O O O O O O Si O Si Si Si O O Si O O O O O Hf O O O O O O Hf Hf Hf Hf O Hf Hf O O O O O O O Hf O Hf O O O O O O Hf O Hf Hf O O Hf O Hf O O O O O Hf Hf Hf O O Hf O O O Hf O O O Hf Hf O O Hf O O O O Hf Hf O O O Ce O O Ce O Gd O Ce Ce O Gd O O O O O O Gd O O Gd", "tags": "1001110011011110011100101001010001101000000101000011000101100111111101012112212121111221111122222121122112221122212211111111222211122122121122221111111111111111111111", "positions_angstrom": [[8.99, 6.071, 13.043], [4.109, 6.675, 7.251], [1.584, 4.051, 7.775], [9.486, 9.423, 12.073], [0.816, 9.37, 10.196], [1.302, 5.521, 10.474], [2.352, 7.379, 5.498], [8.678, 5.124, 7.392], [5.326, 0.511, 9.896], [8.798, 3.304, 9.436], [1.629, 8.667, 6.219], [8.983, 5.29, 11.628], [3.321, 9.366, 9.608], [1.954, 8.488, 9.413], [6.913, 10.388, 11.841], [1.655, 8.47, 7.845], [7.398, 9.168, 8.308], [7.145, 9.245, 15.43], [8.394, 10.224, 11.136], [6.079, 9.055, 16.634], [3.836, 0.393, 6.076], [2.869, 3.189, 7.307], [5.896, 7.265, 10.917], [0.127, 3.354, 7.61], [4.398, 5.34, 12.607], [7.943, 5.652, 6.028], [7.91, 9.407, 5.208], [10.198, 5.791, 10.655], [6.96, 10.434, 7.387], [1.812, 4.746, 11.792], [5.672, 6.67, 7.671], [6.789, 10.482, 5.767], [5.194, 10.15, 5.526], [2.915, 1.508, 10.075], [9.114, 3.666, 11.932], [5.534, 3.272, 6.433], [0.64, 9.65, 11.772], [0.074, 8.82, 5.731], [6.182, 8.06, 8.367], [6.534, 6.389, 6.34], [7.602, 4.289, 5.155], [2.514, 9.981, 5.824], [3.943, 3.288, 6.077], [1.954, 6.968, 10.002], [9.007, 8.393, 5.933], [8.471, 2.654, 10.853], [3.984, 0.674, 7.682], [2.973, 6.073, 6.245], [8.116, 2.613, 7.058], [3.692, 1.853, 5.323], [3.697, 4.143, 13.437], [1.681, 4.405, 9.348], [9.042, 3.619, 7.906], [3.614, 4.779, 5.423], [7.008, 1.477, 5.122], [8.726, 9.232, 15.879], [8.846, 6.849, 5.381], [10.272, 0.943, 16.015], [6.369, 0.345, 19.059], [8.65, 8.45, 7.532], [5.913, 5.393, 8.639], [3.813, 0.41, 9.282], [9.116, 1.164, 10.953], [2.535, 7.607, 13.232], [5.912, 1.127, 11.266], [6.092, 5.769, 10.329], [7.606, 5.369, 10.765], [6.88, 2.4, 11.009], [7.038, 2.917, 5.892], [8.036, 9.542, 9.733], [1.665, 5.462, 6.996], [3.514, 6.738, 12.282], [0.492, 5.915, 23.871], [1.643, 2.576, 19.239], [2.859, 4.18, 19.75], [8.133, 7.656, 21.863], [5.412, 0.66, 22.058], [5.574, 6.06, 13.484], [8.177, 2.404, 23.817], [1.506, 9.409, 20.103], [0.487, 2.415, 23.876], [5.188, 9.399, 18.385], [2.5, 7.747, 19.721], [0.227, 2.156, 17.787], [0.136, 6.078, 17.811], [0.485, 9.417, 23.878], [6.885, 4.155, 23.444], [8.178, 7.545, 19.72], [9.788, 6.034, 15.814], [9.283, 7.686, 18.055], [6.882, 3.637, 14.334], [4.02, 9.357, 20.161], [8.133, 4.153, 21.859], [8.177, 9.401, 23.823], [5.412, 4.16, 22.054], [1.635, 7.666, 23.449], [0.162, 0.663, 22.06], [2.547, 0.573, 19.658], [2.883, 7.672, 21.862], [5.741, 2.277, 16.65], [7.114, 5.546, 19.221], [8.133, 0.652, 21.864], [5.412, 7.664, 22.056], [0.869, 9.011, 15.567], [5.308, 2.207, 18.482], [0.16, 7.665, 22.062], [4.297, 2.411, 22.343], [6.883, 7.656, 23.447], [9.459, 2.37, 20.246], [4.0, 2.341, 20.238], [1.633, 0.665, 23.452], [8.182, 5.9, 23.817], [9.548, 2.41, 22.346], [3.358, 1.373, 14.618], [5.736, 2.409, 23.871], [2.928, 9.417, 23.822], [1.586, 5.78, 19.392], [3.953, 0.572, 18.168], [5.34, 6.05, 18.474], [10.294, 9.526, 17.28], [8.472, 4.135, 19.714], [1.732, 6.678, 14.288], [6.556, 10.415, 14.498], [8.154, 0.805, 19.774], [2.884, 4.163, 21.858], [2.933, 5.915, 23.813], [2.93, 2.418, 23.82], [9.55, 5.909, 22.345], [1.794, 5.66, 16.67], [1.306, 2.947, 16.279], [9.43, 5.954, 20.211], [9.546, 9.412, 22.349], [6.882, 0.655, 23.449], [3.884, 7.68, 18.054], [5.74, 5.909, 23.868], [4.3, 5.912, 22.34], [4.048, 5.999, 20.215], [0.162, 4.16, 22.06], [4.393, 4.169, 18.419], [8.885, 9.404, 20.204], [1.638, 4.163, 23.447], [4.296, 9.413, 22.347], [5.735, 9.408, 23.875], [2.883, 0.669, 21.865], [5.878, 5.913, 16.575], [7.196, 5.421, 15.0], [7.07, 2.723, 19.367], [4.796, 1.519, 12.334], [1.251, 4.52, 14.829], [4.974, 4.837, 11.148], [5.531, 1.852, 14.596], [1.232, 8.324, 12.552], [2.626, 2.555, 11.976], [1.488, 0.882, 14.91], [3.569, 8.53, 14.068], [2.589, 7.667, 16.196], [1.15, 2.815, 13.599], [6.291, 7.89, 19.189], [9.786, 4.122, 18.123], [1.31, 0.368, 17.934], [9.244, 0.671, 18.157], [1.235, 7.96, 17.927], [5.632, 8.192, 12.841], [1.286, 0.446, 12.434], [7.27, 7.919, 14.389], [9.752, 7.734, 14.373]]}, "structure_after_r2SCAN": {"cell_angstrom": [10.5, 10.5, 29.0], "elements": "O O Si O O Si O O O O Si Si O Si O O Si Si Si O Si O O O Si Si O O O O Si Si O O O O Si O O O O O Si O Si Si O Si O O O O Si O O O O O O O O Si O Si Si Si O O Si O O O O O Hf O O O O O O Hf Hf Hf Hf O Hf Hf O O O O O O O Hf O Hf O O O O O O Hf O Hf Hf O O Hf O Hf O O O O O Hf Hf Hf O O Hf O O O Hf O O O Hf Hf O O Hf O O O O Hf Hf O O O Ce O O Ce O Gd O Ce Ce O Gd O O O O O O Gd O O Gd", "tags": "1001110011011110011100101001010001101000000101000011000101100111111101012112212121111221111122222121122112221122212211111111222211122122121122221111111111111111111111", "positions_angstrom": [[8.918, 5.991, 13.042], [4.109, 6.675, 7.251], [1.584, 4.051, 7.775], [9.466, 9.375, 12.069], [0.813, 9.314, 10.204], [1.316, 5.466, 10.486], [2.352, 7.379, 5.498], [8.678, 5.124, 7.392], [5.34, 0.428, 9.85], [8.858, 3.297, 9.437], [1.629, 8.667, 6.219], [8.968, 5.227, 11.622], [3.322, 9.316, 9.606], [1.953, 8.442, 9.411], [6.931, 10.416, 11.833], [1.655, 8.47, 7.845], [7.398, 9.168, 8.308], [7.142, 9.064, 15.439], [8.401, 10.203, 11.131], [6.101, 8.915, 16.662], [3.836, 0.393, 6.076], [2.869, 3.189, 7.307], [5.909, 7.224, 10.927], [0.127, 3.354, 7.61], [4.363, 5.29, 12.583], [7.943, 5.652, 6.028], [7.91, 9.407, 5.208], [10.213, 5.741, 10.698], [6.96, 10.434, 7.387], [1.849, 4.665, 11.78], [5.672, 6.67, 7.671], [6.789, 10.482, 5.767], [5.194, 10.15, 5.526], [2.921, 1.435, 10.102], [9.092, 3.608, 11.941], [5.534, 3.272, 6.433], [0.612, 9.58, 11.776], [0.074, 8.82, 5.731], [6.182, 8.06, 8.367], [6.534, 6.389, 6.34], [7.602, 4.289, 5.155], [2.514, 9.981, 5.824], [3.943, 3.288, 6.077], [1.948, 6.928, 10.01], [9.007, 8.393, 5.933], [8.492, 2.615, 10.822], [3.984, 0.674, 7.682], [2.973, 6.073, 6.245], [8.116, 2.613, 7.058], [3.692, 1.853, 5.323], [3.661, 4.128, 13.473], [1.687, 4.385, 9.341], [9.042, 3.619, 7.906], [3.614, 4.779, 5.423], [7.008, 1.477, 5.122], [8.725, 9.132, 15.858], [8.846, 6.849, 5.381], [10.217, 0.888, 15.991], [6.337, 0.205, 19.041], [8.65, 8.45, 7.532], [5.913, 5.393, 8.639], [3.812, 0.358, 9.271], [9.145, 1.13, 10.942], [2.51, 7.541, 13.22], [5.932, 1.107, 11.179], [6.09, 5.732, 10.324], [7.606, 5.316, 10.741], [6.896, 2.366, 10.874], [7.038, 2.917, 5.892], [8.033, 9.528, 9.734], [1.665, 5.462, 6.996], [3.491, 6.692, 12.259], [0.459, 5.753, 23.793], [1.633, 2.423, 19.225], [2.853, 4.022, 19.689], [8.099, 7.494, 21.784], [5.379, 0.499, 21.98], [5.547, 5.991, 13.472], [8.144, 2.243, 23.739], [1.505, 9.256, 20.042], [0.454, 2.253, 23.798], [5.18, 9.24, 18.398], [2.486, 7.59, 19.682], [0.201, 2.025, 17.786], [0.138, 5.942, 17.785], [0.452, 9.256, 23.8], [6.851, 3.994, 23.366], [8.165, 7.386, 19.657], [9.912, 5.888, 15.814], [9.269, 7.531, 17.998], [6.828, 3.487, 14.28], [4.003, 9.203, 20.13], [8.099, 3.992, 21.781], [8.143, 9.239, 23.745], [5.378, 3.999, 21.976], [1.601, 7.504, 23.371], [0.129, 0.501, 21.982], [2.528, 0.426, 19.604], [2.849, 7.51, 21.784], [5.633, 2.095, 16.591], [7.123, 5.388, 19.091], [8.099, 0.491, 21.786], [5.378, 7.502, 21.978], [0.871, 8.941, 15.584], [5.286, 2.039, 18.439], [0.127, 7.504, 21.984], [4.263, 2.25, 22.265], [6.85, 7.494, 23.369], [9.435, 2.216, 20.172], [3.992, 2.178, 20.171], [1.599, 0.504, 23.374], [8.148, 5.738, 23.739], [9.514, 2.248, 22.268], [3.273, 1.41, 14.308], [5.702, 2.247, 23.793], [2.895, 9.255, 23.744], [1.591, 5.617, 19.343], [3.929, 0.387, 18.12], [5.322, 5.893, 18.433], [10.275, 9.396, 17.275], [8.453, 3.982, 19.639], [1.72, 6.598, 14.275], [6.467, 10.137, 14.429], [8.13, 0.655, 19.714], [2.85, 4.002, 21.78], [2.9, 5.754, 23.734], [2.897, 2.257, 23.742], [9.516, 5.748, 22.267], [1.879, 5.545, 16.679], [1.368, 2.788, 16.332], [9.406, 5.797, 20.142], [9.512, 9.251, 22.271], [6.848, 0.494, 23.371], [3.88, 7.537, 18.062], [5.706, 5.748, 23.79], [4.267, 5.751, 22.262], [4.04, 5.826, 20.16], [0.128, 3.999, 21.982], [4.395, 4.006, 18.383], [8.87, 9.246, 20.129], [1.604, 4.001, 23.369], [4.262, 9.251, 22.269], [5.701, 9.247, 23.797], [2.85, 0.508, 21.787], [5.756, 5.801, 16.519], [7.107, 5.29, 14.943], [7.079, 2.566, 19.24], [4.819, 1.528, 12.233], [1.44, 4.39, 14.888], [4.97, 4.792, 11.142], [5.502, 1.673, 14.52], [1.192, 8.26, 12.573], [2.624, 2.436, 12.038], [1.425, 0.805, 14.904], [3.54, 8.476, 14.054], [2.619, 7.598, 16.18], [1.071, 2.758, 13.624], [6.277, 7.72, 19.173], [9.786, 3.979, 18.075], [1.272, 0.238, 17.908], [9.226, 0.516, 18.116], [1.214, 7.807, 17.912], [5.647, 8.172, 12.861], [1.255, 0.375, 12.444], [7.281, 7.713, 14.454], [9.797, 7.58, 14.369]]}, "run_times": ["melt and quench of 2 cells with the learned potential PET-MAD, 64 runs (166 atoms): 2,301 to 6,951 s each on 4 vCPUs (AMD EPYC, Intel Xeon).", "r²SCAN relaxation in VASP, 128 runs (166 atoms): 1,410 to 22,341 s each on 16 vCPUs (AMD EPYC, Intel Xeon).", "HSE06 single point in VASP, 4 runs (166 atoms): 1,555 to 2,785 s each on 16 vCPUs (AMD EPYC, Intel Xeon)."]}